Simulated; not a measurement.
{"formula": "Cs4LiMn3Br12", "space_group": "Im-3m", "property": "electric field gradients and quadrupole couplings", "method": {"name": "r²SCAN+U+rVV10 (U = 1.7 eV on Mn)", "program": "dft", "known_error": "In our tests on 74 crystals, none a known magnet or with a U, 83 quadrupole couplings lay typically 10% from the measured ones, but small ones can be far off, and in four salts with nearly degenerate d orbitals Fe's Mössbauer splittings were mostly 1.6 to 3 times too large."}, "notes": ["The gradients are for atoms at rest. Vzz is the tensor's principal value of largest size. A coupling is the size of eQVzz/h, for the isotope's tabulated quadrupole moment Q (Stone, IAEA, INDC(NDS)-0833, 2021). A site's number counts its element's sites in the structure's order.", "The gradients are those of the magnetic state, whose order, uneven filling of the orbitals or slight distortion can give a site a gradient or an asymmetry that the structure's symmetry forbids. Where it makes a site's atoms differ, the largest is given. An NQR line leaves out the hyperfine field of that order, which would split it.", "The remaining notes are on the crystal's structure and ground state.", "r²SCAN+U+rVV10 can choose the wrong magnetic order, or give one to a crystal that really has none."], "caution": "Some of these results are doubtful; see the notes after them.", "values": {"sites": {"Cs": {"Vzz_1e21_V_per_m2": -0.86, "asymmetry": 0.0, "isotope": "133Cs", "quadrupole_coupling_size_MHz": 0.071, "highest_NQR_line_MHz": 0.015}, "Li": {"Vzz_1e21_V_per_m2": 0.0}, "Mn": {"Vzz_1e21_V_per_m2": -2.78, "asymmetry": 0.0, "isotope": "55Mn", "quadrupole_coupling_size_MHz": 22.2, "highest_NQR_line_MHz": 6.66}, "Br1": {"Vzz_1e21_V_per_m2": 29.6, "asymmetry": 0.0, "Vzz_axis": "along ⟨100⟩ (towards a neighbouring Mn)", "isotope": "79Br", "quadrupole_coupling_size_MHz": 221, "highest_NQR_line_MHz": 110}, "Br2": {"Vzz_1e21_V_per_m2": 24.1, "asymmetry": 0.0, "Vzz_axis": "along ⟨100⟩ (along its bonds to Li and Mn)", "isotope": "79Br", "quadrupole_coupling_size_MHz": 180, "highest_NQR_line_MHz": 89.9}}}, "structure": {"cell": {"a": 10.687}, "sites": [["Cs", "8c", 0.25, 0.25, 0.25], ["Li", "2a", 0, 0, 0], ["Mn", "6b", 0, 0.5, 0.5], ["Br", "12d", 0.25, 0, 0.5], ["Br", "12e", 0.258, 0, 0]], "relaxed_in": "r²SCAN+U+rVV10 (U = 1.7 eV on Mn)", "starting_structure": "a calculated one from the Alexandria database"}, "ground_state": {"method": "r²SCAN+U+rVV10", "program": "dft", "energy_above_hull_meV_per_atom": 19, "magnetic_order": "ferromagnetic"}, "notes_on_the_results": {"notes": ["By Löwdin's projections, Br1's p orbital along the axis of Vzz holds 1.73 electrons, and the two across it 1.88 each on average; Br2's p orbital along the axis of Vzz holds 1.75 electrons, and the two across it 1.87 each on average. These counts move charge from anions to cations, so they compare only between sites with like neighbours, and to about 0.03 electron. In our tests an imbalance of under 0.2 electron followed the gradient poorly.", "At Cs and Mn, a coarser mesh of k-points may change the gradient by up to a quarter, or by 0.04 × 10²¹ V/m² where it is small.", "The remaining notes are on the crystal's structure and ground state.", "The electrons with a U may settle in several states, and this is the lowest that a search found in this cell.", "The ground state's Fermi level lies about 0.3 eV below a gap of about 2.9 eV, with 1 hole between them for every 20 atoms. A functional without exact exchange, or a high symmetry, can spread out a carrier that the real crystal traps.", "The crystal comes out as a metal with its U, which suits insulators: a U favours moments, and an order of charges or orbitals that would open a gap can be missed."]}, "run_times": {"this_property": ["r²SCAN+U+rVV10 single point with electric field gradients, 2 runs (20 atoms, spin-polarised): 68 s (6×6×6 k-mesh) and 86 s (7×7×7 k-mesh) on 16 vCPUs (Intel Xeon).", "r²SCAN+U+rVV10 single point (20 atoms, 256 k-points, spin-polarised): 59 s on 16 vCPUs (Intel Xeon).", "Together these used 57 vCPU-minutes."]}}